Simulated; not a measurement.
{"formula": "IrGe", "space_group": "Pnma", "property": "relaxed structure and ground state", "method": {"name": "MS2", "program": "VASP 6.6.1", "in_general": "The crystal is relaxed with density functional theory in VASP, a plane-wave PAW code, using MS2, a meta-GGA functional, with spin. DFT starts from a learned potential's guess (PET-MAD or PET-OMat) where that lies near the starting structure, and from the starting structure too where the guess goes far. A few collinear magnetic orders are tried wherever a moment survives, and the relaxation keeps the starting symmetry unless such an order lowers it. All this is at 0 K, for perfectly ordered crystals, without zero-point energy, spin–orbit coupling, a Hubbard U or long-range dispersion forces. VASP gives the energies, forces and stresses, and our own optimiser moves the atoms and the cell, with the stress corrected for the finite cutoff. In our tests, runs on one structure settled in states up to 0.17 eV per atom apart, and volumes were up to 8% too small."}, "structure": {"cell": {"a": 5.54, "b": 3.533, "c": 6.23}, "sites": [["Ir", "4c", 0.0033, 0.25, 0.2054], ["Ge", "4c", 0.1895, 0.25, 0.5776]], "relaxed_in": "MS2", "starting_structure": "a measured one from the Crystallography Open Database", "before_relaxation": {"space_group": "Pnma", "cell": {"a": 5.611, "b": 3.49, "c": 6.281}, "sites": [["Ir", "4c", 0.01, 0.25, 0.192], ["Ge", "4c", 0.185, 0.25, 0.59]]}}, "values": {"volume_Å3_per_atom": 15.24, "density_g_per_cm3": 14.43, "formation_energy_eV_per_atom": -0.33, "band_gap_eV": 0.0, "magnetic_order": "none"}, "measured": ["Measured at an unlisted temperature: a = 5.611 Å, b = 3.490 Å and c = 6.281 Å (Wyckoff, Crystal Structures, volume 1, 1963; COD 9008933). The relaxed volume is 0.9% smaller. In the measured cell, the relaxed fractional coordinates put every atom within 0.10 Å of its measured place."], "notes_on_the_results": {"notes": ["Relaxed IrGe: space group Pnma, 8 atoms in the primitive cell, 15.24 Å³ per atom, 14.43 g/cm³", "Neighbours: Ir has 6 Ge at 2.47 to 2.58 Å and 4 Ir (2 at 2.83 and 2 at 3.11 Å). Ge has 6 Ir at 2.47 to 2.58 Å and 2 Ge at 2.91 Å.", "Formation energy: −0.330 eV per atom, from fcc Ir (space group Fm-3m) and Ge (space group Fd-3m).", "Magnetism: no moments. No lower state came from starting with parallel spins.", "Band gap (MS2): none, so it is a metal. The density of states at the Fermi level, averaged over about 0.1 eV, is 0.55 per eV per atom."]}, "run_times": {"this_calculation": ["VASP, MS2 single point, 3 runs (8 atoms, light settings): from 2.4 min (180 k-points) to 6.6 min (180 k-points, spin-polarised) on 4 vCPUs (AMD EPYC), summing to 13 min.", "VASP, MS2 single point (8 atoms, 400 k-points): 4.1 min on 16 vCPUs (AMD EPYC).", "The learned potential PET-OMat, finite-difference Hessian to precondition DFT's relaxation, 2 runs (8 atoms): 7 to 8 s each on 4 vCPUs (Intel Xeon).", "VASP, MS2 relaxation, 2 runs (8 atoms): 9.4 min (400 k-points, 4 steps) and 11 min (168 k-points, 5 steps) on 16 vCPUs (AMD EPYC).", "VASP, MS2 single point with band energies (8 atoms, 360 k-points, bands at 176 k-points): 7.5 min on 16 vCPUs (AMD EPYC).", "Together these used 9.3 vCPU-hours."]}}